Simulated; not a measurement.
{"formula": "SrPtO3", "space_group": "Cmcm", "property": "effective masses", "method": {"name": "r²SCAN without spin–orbit coupling or phonons, as the bare bands' conductivity masses, averaged over each edge's carriers at 300 K", "program": "The DFT code and BoltzTraP2 26.3.1", "known_error": "We have no test on the edges of a gap that may lie between d levels, whose masses depend strongly on the functional."}, "notes": ["A carrier's mass is the harmonic mean over directions.", "The distance to the next band is the least at one k-point, among the states within 0.1 eV of the edge.", "Spin–orbit coupling on its heavy atoms can change the masses markedly.", "Coordinates of k are in the reciprocal axes of the conventional cell.", "The remaining notes are on the crystal's structure and ground state.", "In our tests on compounds of Rh, Ir, Pd, Pt or Au with oxygen or a halogen, the gap in r²SCAN was typically 30 to 50% narrower than HSE06's, which may itself be too wide."], "caution": "Some of these results are doubtful; see the notes after them.", "structure": {"cell": {"a": 3.206, "b": 10.28, "c": 7.56}, "sites": [["Sr", "4c", 0, 0.2483, 0.25], ["Pt", "4a", 0, 0, 0], ["O", "4c", 0, 0.9275, 0.25], ["O", "8f", 0, 0.3786, 0.5436]], "relaxed_in": "r²SCAN", "starting_structure": "a calculated one from the Open Quantum Materials Database"}, "values": {"electron_mass_mₑ": 1.5, "electron_masses_by_direction_mₑ": {"along a": 0.9, "along b": 1.4, "along c": 10}, "electron_density_of_states_mass_mₑ": 4.9, "effective_density_of_conduction_states_at_300_K_per_cm3": 2.7e+20, "conduction_bottom_at": "near k = (0.37, 1, 0.29)", "distance_to_the_next_conduction_band_eV": 0.0, "hole_mass_mₑ": 2.4, "hole_masses_by_direction_mₑ": {"along c": 0.98, "along a": 5.8, "along b": 16}, "hole_density_of_states_mass_mₑ": 6.6, "effective_density_of_valence_states_at_300_K_per_cm3": 4.3e+20, "valence_top_at": "near k = (0.44, 1, 0)", "distance_to_the_next_valence_band_eV": 0.3}, "ground_state": {"method": "r²SCAN", "program": "dft", "energy_above_hull_meV_per_atom": 0, "magnetic_order": "none"}, "notes_on_the_results": {"notes": ["HSE06 puts the conduction bottom at zone-boundary point k = (0, 1, 0), so the electrons' masses may differ from these.", "HSE06 puts the valence top near k = (0, 0.5, 0), so the holes' masses may differ from these.", "The gap of these bands, 1.38 eV, is well under HSE06's with spin–orbit coupling, 2.86, so their edges may be other states than the real ones, or have other shapes."]}, "run_times": {"this_property": ["r²SCAN single point with band energies, 3 runs (10 atoms, 80 k-points): from 8 s (bands at 28 k-points) to 11 s (bands at 88 k-points) on 4 vCPUs (AMD EPYC), summing to 27 s.", "r²SCAN single point with band energies, 4 runs (10 atoms, 80 k-points): from 8 s (bands at 259 k-points) to 10 s (bands at 320 k-points) on 16 vCPUs (AMD EPYC), summing to 36 s.", "BoltzTraP2, band interpolation and Boltzmann transport (10 atoms, 5 bands, 615 irreducible k-points): 42 s on 4 vCPUs (Intel Xeon).", "Together these used 14 vCPU-minutes."]}}